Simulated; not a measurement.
{"formula": "Ni3Pd3Sn2", "space_group": "Pmmm", "property": "optical response and colour of a metal", "method": {"name": "r²SCAN", "program": "dft", "known_error": "In our tests on 21 metals, its reflectance near 633 nm missed the measured one by 4 percentage points in the median, but by 19 to 28 in copper, TiN and AuAl₂, and in an earlier test by 38 in VN."}, "notes": ["The spectrum is that of independent particles, without local fields or spin–orbit coupling. The free electrons' damping isn't calculated, but taken as 0.1 eV. The transitions between bands are smeared by 0.1 eV, and their lifetimes, which would smooth peaks and dips, are left out.", "A reflectance is a flat surface's at normal incidence, and the colour is that of its mirror reflection in daylight. They and ε are means over polarisations. The film is free-standing and has that mean ε, and the sunlight is AM1.5G. The sphere is far smaller than the wavelength, and a value for a range is a mean over photon energy.", "The lowest plasmon is taken as the first energy at which ε₁ rises through zero with an ε₂ under 2, or under 5 if that zero is sharp. The strongest peak of energy loss can lie far higher. Over 8 eV ε₁ often grazes zero, so the plasmon can be many eV wide, and another zero could have counted. Its energy hasn't been tested against measurement."], "values": {"unscreened_plasma_energy_of_free_electrons_eV": 1.75, "polarisation_of_plasmon_and_onset": "none, as they are those of the mean ε", "lowest_plasmon_eV": 14.9, "interband_onset_eV": null, "reflectance_percent": {"450 nm": 59, "550 nm": 67, "633 nm": 68, "650 nm": 68}, "permittivity_at_633_nm": {"ε1": -12, "ε2": 29}, "interband_ε2": {"0.5 eV": 45, "0.75 eV": 60, "1 eV": 83, "1.25 eV": 61, "1.5 eV": 46, "2 eV": 27, "3 eV": 11, "5 eV": 6.6}, "plasmonic_quality_−ε1/ε2_at_633_nm": 0.43, "colour_CIELAB": {"L*": 85, "a*": -1, "b*": 7, "C*": 7}, "sunlight_absorbed_by_an_opaque_piece_percent": 34, "daylight_through_a_10_nm_film_percent": 19, "width_of_hyperbolic_range_eV": 0.0, "absorption_of_a_small_sphere_in_water_um2_per_um3": {"400 to 700 nm": 16, "700 to 1350 nm": 2.8}, "mean_interband_ε2_from_800_to_2500_nm": 62}, "structure": {"cell": {"a": 3.877, "b": 3.882, "c": 7.628}, "sites": [["Ni", "1a", 0, 0, 0], ["Ni", "1c", 0, 0, 0.5], ["Ni", "1f", 0.5, 0.5, 0], ["Pd", "1h", 0.5, 0.5, 0.5], ["Pd", "2r", 0, 0.5, 0.2392], ["Sn", "2s", 0.5, 0, 0.2425]], "relaxed_in": "r²SCAN", "starting_structure": "a guess, made by putting other elements into another crystal's structure, and relaxing or resizing it with learned potentials"}, "ground_state": {"method": "r²SCAN", "program": "dft", "energy_above_hull_meV_per_atom": 63, "magnetic_order": "none"}, "notes_on_the_results": {"notes": ["The free electrons' plasma energy is 1.75 eV (1.7 along a, 1.8 along b and 1.7 along c). The mean ε₁ first rises through zero at 0.14 eV, but with an ε₂ of 137 that is too damped to count as a plasmon. The lowest zero that is sharp, or has little loss, is the plasmon at 14.90 eV.", "Up to 8 eV, the mean ε₂ of the transitions between bands has a local peak of 83 at 1.0 eV. It is already over 1 at 0.3 eV, the lowest energy that is looked at, so no onset is given. A clear window, in which it stays under 1 just above the plasmon, is looked for only where the plasmon lies under 5 eV.", "The absorption of a small sphere of it in water has no strong, clear peak between 0.5 and 5 eV, but rises to 67 μm² per μm³ by 5 eV. The sphere's plasmon needs ε₁ near −3.5 and a small ε₂.", "From 4.29 eV to 5.83 eV, ε₁ is negative for one polarisation and positive for another, and that is the widest of several such stretches. But to count as hyperbolic it has to be larger in size than ε₂ in both, and no such range is 0.05 eV wide. Within that stretch it comes nearest at 4.76 eV, where ε is −0.32 + 6.6i along a, −1.5 + 6.9i along b and 0.81 + 6.9i along c."]}, "run_times": {"this_property": ["r²SCAN single point with independent-particle optics (8 atoms, 512 k-points, 136 bands, k·p interpolation between the k-points): 2.8 min on 4 vCPUs (AMD EPYC)."]}}